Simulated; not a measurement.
{"formula": "Y3Ni2Ga7", "space_group": "Cmmm", "property": "electric field gradients and quadrupole couplings", "method": {"name": "r²SCAN", "program": "our DFT code", "known_error": "In our tests on 74 crystals, 83 quadrupole couplings of various elements lay typically 10% from the measured ones, and within 25% four times in five, though small ones can be far off."}, "notes": ["The gradients are for atoms at rest. Vzz is the tensor's principal value of largest size. A coupling is the size of eQVzz/h, for the isotope's tabulated quadrupole moment Q (Stone, IAEA, INDC(NDS)-0833, 2021). A site's number counts its element's sites in the structure's order.", "The gradient at Ni is less sure than the known error says. In our repeats of gradients over 0.3 × 10²¹ V/m² that passed our other checks, our DFT code's and VASP's sizes differed by over a quarter at 17 of 48 sites of Ni and 12 of 44 of Ir, against 4% of all others."], "caution": "Some of these results are doubtful; see the notes after them.", "structure": {"cell": {"a": 4.14, "b": 25.506, "c": 4.148}, "sites": [["Y", "2a", 0, 0, 0], ["Y", "4j", 0, 0.3181, 0.5], ["Ni", "4i", 0, 0.1303, 0], ["Ga", "2c", 0.5, 0, 0.5], ["Ga", "4i", 0, 0.2223, 0], ["Ga", "4i", 0, 0.4139, 0], ["Ga", "4j", 0, 0.0863, 0.5]], "relaxed_in": "r²SCAN", "starting_structure": "a calculated one from the Alexandria database"}, "values": {"sites": {"Y1": {"Vzz_1e21_V_per_m2": 0.46, "asymmetry": 0.41}, "Y2": {"Vzz_1e21_V_per_m2": 1.78, "asymmetry": 0.06}, "Ni": {"Vzz_1e21_V_per_m2": -1.65, "asymmetry": 0.0, "isotope": "61Ni", "quadrupole_coupling_size_MHz": 6.46, "highest_NQR_line_MHz": 3.23}, "Ga1": {"Vzz_1e21_V_per_m2": 7.0, "asymmetry": 0.0, "Vzz_axis": "along b", "isotope": "69Ga", "quadrupole_coupling_size_MHz": 28.9, "highest_NQR_line_MHz": 14.5}, "Ga2": {"Vzz_1e21_V_per_m2": -4.15, "asymmetry": 0.29, "Vzz_axis": "along b (towards a neighbouring Ni)", "isotope": "69Ga", "quadrupole_coupling_size_MHz": 17.2, "highest_NQR_line_MHz": 8.7}, "Ga3": {"Vzz_1e21_V_per_m2": 10.3, "asymmetry": 0.47, "Vzz_axis": "along c", "isotope": "69Ga", "quadrupole_coupling_size_MHz": 42.7, "highest_NQR_line_MHz": 22.1}, "Ga4": {"Vzz_1e21_V_per_m2": 10.3, "asymmetry": 0.56, "Vzz_axis": "along a", "isotope": "69Ga", "quadrupole_coupling_size_MHz": 42.8, "highest_NQR_line_MHz": 22.5}}}, "ground_state": {"method": "r²SCAN", "program": "our DFT code", "energy_above_hull_meV_per_atom": 25, "magnetic_order": "none"}, "notes_on_the_results": {"notes": ["By Löwdin's projections, Ga1's p orbital along the axis of Vzz holds 0.57 electrons, and the two across it 0.73 each on average; Ga3's p orbital along the axis of Vzz holds 0.61 electrons, and the two across it 0.82 each on average; Ga4's p orbital along the axis of Vzz holds 0.61 electrons, and the two across it 0.82 each on average. These counts move charge from anions to cations, so they compare only between sites with like neighbours, and to about 0.03 electron. In our tests such counts followed large changes of a gradient, but not always those of about 10%.", "At Y1, Y2 and Ni, a coarser mesh of k-points may change the gradient by up to a quarter, or by 0.04 × 10²¹ V/m² where it is small."]}, "run_times": {"this_property": ["Our DFT code, r²SCAN single point with electric field gradients, 2 runs (12 atoms): 15 s (480 k-points) and 27 s (900 k-points) on 16 vCPUs (Intel Xeon).", "Our DFT code, r²SCAN single point (12 atoms, 480 k-points): 20 s on 16 vCPUs (Intel Xeon).", "Together these used 17 vCPU-minutes."]}}